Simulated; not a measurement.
{"formula": "NaRu2(P2O7)2", "space_group": "P-1", "property": "Bader charges", "method": {"name": "r²SCAN, with Bader's analysis of the density", "program": "our DFT code", "known_error": "In our tests on over 100 crystals, our DFT code's and VASP's mean charges of an element differed by 0.01 e in the median, and by about 0.3 e at most, in perchlorates, where our DFT code's match a calculation with all the electrons."}, "notes": ["Sites are numbered by element in the order of the structure's list, and are given only where an element's atoms differ by 0.05 e or more.", "A Bader charge is not an oxidation state: in a salt it's usually smaller, and in an alloy it also counts how the atoms share the space.", "Our own script averages the atoms' charges, and gives any maximum of the density on a bond between two like atoms of a non-metal or metalloid to those atoms.", "Electrons between the atoms, as in an electride, count as an atom's unless the density has a maximum there.", "The remaining notes are on the crystal's structure and ground state.", "Without a U, r²SCAN can turn an insulating oxide or halide with moments into a metal.", "r²SCAN can give a metal moments that are too large, or that the real one lacks, and can choose the wrong order."], "caution": "The crystal's structure or ground state is in some doubt; see the notes after the results.", "values": {"mean_charges_e": {"Na": 0.92, "Ru": 1.89, "P": 3.88, "O": -1.45}, "charges_of_unlike_sites_e": {"Ru1": 1.93, "Ru2": 1.86, "O1": -1.45, "O2": -1.44, "O3": -1.42, "O4": -1.59, "O5": -1.4, "O6": -1.39, "O7": -1.43}, "mean_basin_volumes_Å3": {"Na": 9.9, "Ru": 11.2, "P": 2.8, "O": 15.1}}, "structure": {"cell": {"a": 4.797, "b": 7.027, "c": 7.914, "alpha": 91, "beta": 92.28, "gamma": 106.51}, "sites": [["Na", "1a", 0, 0, 0], ["Ru", "1b", 0, 0, 0.5], ["Ru", "1e", 0.5, 0.5, 0], ["P", "2i", 0.0298, 0.6259, 0.7562], ["P", "2i", 0.3797, 0.7667, 0.3002], ["O", "2i", 0.1161, 0.8046, 0.6487], ["O", "2i", 0.1187, 0.3329, 0.0844], ["O", "2i", 0.1812, 0.9031, 0.2987], ["O", "2i", 0.1958, 0.5484, 0.3506], ["O", "2i", 0.2971, 0.5563, 0.7955], ["O", "2i", 0.3796, 0.1873, 0.5622], ["O", "2i", 0.4811, 0.7565, 0.12]], "relaxed_in": "r²SCAN", "starting_structure": "a calculated one from the Alexandria database"}, "ground_state": {"method": "r²SCAN", "program": "our DFT code", "energy_above_hull_meV_per_atom": 0, "magnetic_order": "ferromagnetic"}, "notes_on_the_results": {"notes": ["The remaining notes are on the crystal's structure and ground state.", "The crystal's relaxation began in space group P1 with 21 atoms in the primitive cell, and ended within 0.03 Å of the higher symmetry of space group P-1.", "The ground state leaves out spin–orbit coupling, which is strong on Ru, and can change or remove the moments, and with them the order and any gap."]}, "run_times": {"this_property": ["Our DFT code, r²SCAN single point with Bader charges (21 atoms, 384 k-points, spin-polarised): 2.6 min on 16 vCPUs (AMD EPYC)."]}}